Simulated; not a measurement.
{"formula": "VCrMnGa", "space_group": "F-43m", "property": "magnetic ground state among collinear orders", "method": {"name": "r²SCAN", "program": "dft", "known_error": "On metals of V to Ni other than oxides and halides in our tests, it told rightly whether a magnet has a net moment or is an antiferromagnet in 82 of 96, made strong magnets' net moments 14% too large on average, and gave moments to 13 of 22 that have no magnetic order. Its competing phases and elements may have used any of our builds. Put on one zero, their energies agreed within 0.13 meV per atom in nine of ten, but about one magnetic run in fifty ended in another state."}, "notes": ["The moments are spins alone, and a site's is that within a sphere whose radius is about 0.4 of its atom's shortest bond.", "Moments that are too large can reverse the polarisation's sign, as they do in iron.", "r²SCAN puts the magnetic metals Cr, Fe and Co too low in energy beside many of their compounds, so one that has been made can seem unstable, most of all where that element is among its competing phases.", "In our tests r²SCAN made most magnetic metals' net moments too large, a few by over half. A weak moment can be several times too large, and even a large one may not be real."], "caution": "Some of these results are doubtful; see the notes after them.", "structure": {"cell": {"a": 5.926}, "sites": [["V", "4a", 0, 0, 0], ["Cr", "4c", 0.25, 0.25, 0.25], ["Mn", "4d", 0.75, 0.75, 0.75], ["Ga", "4b", 0.5, 0.5, 0.5]], "relaxed_in": "r²SCAN", "starting_structure": "a calculated one from the Open Quantum Materials Database"}, "values": {"magnetic_order": "ferrimagnetic", "kind_of_order_is_decided_in_this_method": true, "net_moment_μB_per_formula_unit": 3.02, "magnetisation_T": 0.68, "site_moments_μB": {"V": -1.58, "Cr": 2.21, "Mn": 2.56, "Ga": -0.05}, "spin_polarisation_at_fermi_level_percent": -11, "list_of_orders": [{"order": "the ground state's order (spins opposed in all of the Cr–V pairs at 2.57 Å and none of the Cr–Mn pairs at 2.96 Å)", "energy_meV_per_magnetic_atom": 0}, {"order": "spins opposed in 3/4 of the Cr–V pairs at 2.57 Å and half of the Cr–Mn pairs at 2.96 Å (1.1 μB on V)", "energy_meV_per_magnetic_atom": 165}, {"order": "spins opposed in 2/3 of the Cr–Mn pairs at 2.96 Å (no moment on V)", "energy_meV_per_magnetic_atom": 222}]}, "ground_state": {"method": "r²SCAN", "program": "dft", "energy_above_hull_meV_per_atom": 10}, "notes_on_the_results": {"notes": ["By their coarse meshes of k-points, the list's energies can be several meV off.", "The polarisation is averaged over about 0.1 eV, and is negative since it favours the minority spin.", "Spins are opposed in all of the Cr–V pairs at 2.57 Å and in all of the Mn–V pairs at 2.57 Å.", "This is the lowest state found from 16 collinear starts. The list's distances and energies, per V or Cr or Mn atom, are from rougher runs with fewer k-points, on the structure relaxed from parallel spins. Some spins of a parallel start turned over by themselves, so there is no relaxed parallel state to compare with. The list leaves out the state without moments, which lies at +479."]}}